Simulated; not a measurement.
{"formula": "HoHO", "space_group": "F-43m", "property": "dielectric response", "method": {"name": "r²SCAN perturbation theory, at 0 K", "program": "our DFT code", "known_error": "In our tests against measurements, in r²SCAN, electronic permittivities of main-group and closed-shell compounds were typically 4% too high (65 crystals), and static ones under 20 were 4% off (85, mostly measured at room temperature); in oxides with 4f in the core, three electronic ones were within 7% and four static ones under 30 were 1 to 22% off, but no tested crystal was molecular or hydrogen-bonded."}, "notes": ["Any group that turns in the real crystal, and would add to the static permittivity, is held here in one orientation.", "The indices and the reflectance, at normal incidence, hold well below the gap and above the vibrations, and the polarisability is by Clausius and Mossotti's relation.", "The listed frequencies are harmonic, at Γ and transverse, with each degenerate set given once. Stability away from Γ wasn't calculated.", "The static permittivity is for a cell that keeps its shape, so it leaves out any part from a piezoelectric strain.", "The remaining notes are on the crystal's structure and ground state.", "Ho is calculated as trivalent, with its 4f electrons held in the core, so their moment and levels are left out. Its PAW file is pslibrary's, regenerated with an added f projector that was set by agreement with VASP.", "The gap in r²SCAN is usually too narrow, but the 4f levels that are left out, above all Pr's and Tb's, can really lie inside a wide gap, and make the real one narrower still."], "values": {"static_permittivity": 14.7, "electronic_permittivity": 4.43, "ionic_permittivity": 10.2, "refractive_index": 2.1, "principal_refractive_indices": [2.104, 2.104, 2.104], "birefringence": 0.0, "reflectance_below_the_gap": 0.126, "electronic_polarisability_Å3_per_formula_unit": 4.56, "static_permittivity_tensor": [[14.7, 0, 0], [0, 14.7, 0], [0, 0, 14.7]], "electronic_permittivity_tensor": [[4.43, 0, 0], [0, 4.43, 0], [0, 0, 4.43]], "born_charges_e": [{"site": "Ho", "mean": 3.71}, {"site": "O", "mean": -2.75}, {"site": "H", "mean": -0.96}], "infrared_active_frequencies_cm-1": [336, 1119], "permittivity_that_each_adds": [9.48, 0.76], "other_optical_frequencies_cm-1": [], "highest_polar_longitudinal_frequency_cm-1": 1231}, "structure": {"cell": {"a": 5.232}, "sites": [["Ho", "4a", 0, 0, 0], ["O", "4c", 0.25, 0.25, 0.25], ["H", "4d", 0.75, 0.75, 0.75]], "relaxed_in": "r²SCAN", "starting_structure": "a calculated one from the Open Quantum Materials Database"}, "ground_state": {"method": "r²SCAN", "program": "our DFT code", "energy_above_hull_meV_per_atom": 0, "magnetic_order_without_4f_moments": "none"}, "notes_on_the_results": {"notes": ["Of the 10.2 that the ions add to the mean permittivity, 9.48 comes from the vibration at 336 cm⁻¹ (kinetic energy 88% O). The polar vibrations' mean frequency, weighted by what each adds and taken over inverse squares, is 348 cm⁻¹.", "The lowest optical vibration's kinetic energy is 88% O, and the highest one's 97% H."]}, "run_times": {"this_property": ["Our DFT code, r²SCAN DFPT Γ-point phonons, permittivity and Born charges with their ground state (3 atoms, 6×6×6 k-mesh, 6×6×6 k-mesh for the field's response in a reduced basis, 10×10×10 k-mesh for the sum of the electric susceptibility): 23 s on 4 vCPUs (AMD EPYC)."]}}